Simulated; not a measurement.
{"formula": "AgInZrS4", "space_group": "Imma", "property": "Seebeck coefficient against doping and temperature", "of": {"carriers": "holes"}, "method": {"name": "Boltzmann equation at a constant relaxation time, on HSE06's bands with spin–orbit coupling, as our own script fitted them to its levels and r²SCAN's", "program": "The DFT code and BoltzTraP2 26.3.1", "known_error": "In our tests on 16 doped crystals with gaps under 1 eV in r²SCAN, it missed 66 measured coefficients by 20 μV/K in the median, and nine in ten by under 70."}, "notes": ["BoltzTraP2 interpolated the bands from 281 k-points that symmetry leaves distinct, and misses further points near the edges by about 2 meV.", "Each mass is that of one parabolic band with as many holes and the same conductivity or Seebeck coefficient.", "The values without an axis are for grains of all orientations side by side.", "While one sign of carrier conducts, the coefficient depends on how the relaxation time changes with energy, and not on its length. The second set of values has scattering in proportion to the density of states, which in doped crystals missed measurements by more, nearly always falling short, and sometimes had the wrong sign.", "Doping only moves the Fermi level in the static crystal's bands, which is crude at 10²¹ per cm³. Phonon drag and polarons are left out, and whether the crystal can be so doped or so heated isn't calculated.", "The remaining notes are on the crystal's structure and ground state.", "r²SCAN puts Cu's and Ag's filled d levels too high, so such a compound's gap is typically 0.6 to 1.1 eV too narrow, and can close."], "caution": "Some of these results are doubtful; see the notes after them.", "values": {"net_doping_per_cm3": [1e+18, 1e+19, 1e+20, 1e+21], "seebeck_coefficient_microvolt_per_K": {"300 K": [600, 407, 240, 96], "600 K": [726, 528, 333, 149], "900 K": [771, 574, 376, 184]}, "seebeck_coefficient_with_scattering_by_density_of_states_microvolt_per_K": {"300 K": [435, 243, 99, 50], "600 K": [602, 406, 222, 91], "900 K": [675, 489, 296, 131]}, "seebeck_coefficient_by_axis_microvolt_per_K": {"a": {"300 K": [572, 381, 233, 111], "600 K": [732, 534, 341, 158], "900 K": [776, 579, 381, 187]}, "b": {"300 K": [658, 460, 264, 86], "600 K": [727, 529, 331, 139], "900 K": [766, 569, 371, 177]}, "c": {"300 K": [599, 404, 223, 81], "600 K": [712, 514, 319, 144], "900 K": [767, 570, 373, 186]}}, "conductivity_over_relaxation_time_1e18_per_ohm_m_s": {"300 K": [0.03, 0.3, 2.8, 26], "600 K": [0.024, 0.24, 2.4, 22], "900 K": [0.02, 0.2, 2.0, 18]}, "conductivity_over_relaxation_time_by_axis_1e18_per_ohm_m_s": {"a": {"300 K": [0.045, 0.43, 3.6, 35], "600 K": [0.034, 0.34, 3.3, 31], "900 K": [0.029, 0.29, 2.9, 27]}, "b": {"300 K": [0.023, 0.23, 2.5, 25], "600 K": [0.022, 0.22, 2.2, 20], "900 K": [0.018, 0.18, 1.8, 16]}, "c": {"300 K": [0.024, 0.24, 2.2, 16], "600 K": [0.017, 0.17, 1.7, 14], "900 K": [0.014, 0.14, 1.4, 12]}}, "undoped_seebeck_coefficient_microvolt_per_K": {"900 K": -292}, "undoped_seebeck_coefficient_with_scattering_by_density_of_states_microvolt_per_K": {"900 K": -776}, "undoped_seebeck_coefficient_by_axis_microvolt_per_K": {"a": {"900 K": -13}, "b": {"900 K": -419}, "c": {"900 K": -439}}, "undoped_conductivity_over_relaxation_time_1e18_per_ohm_m_s": {"900 K": 0.00095}, "undoped_conductivity_over_relaxation_time_by_axis_1e18_per_ohm_m_s": {"a": {"900 K": 0.00094}, "b": {"900 K": 0.0011}, "c": {"900 K": 0.00084}}, "undoped_carriers_of_each_sign_per_cm3": {"900 K": 1.4e+16}, "fermi_level_below_the_valence_band_top_eV": {"300 K": [-0.1, -0.04, 0.03, 0.14], "600 K": [-0.28, -0.16, -0.04, 0.11], "900 K": [-0.49, -0.31, -0.13, 0.07]}, "conductivity_mass_in_electron_masses": {"300 K": [0.93, 0.94, 1.0, 1.1], "600 K": [1.2, 1.2, 1.2, 1.3], "900 K": [1.4, 1.4, 1.4, 1.5]}, "seebeck_mass_in_electron_masses": {"300 K": [2.3, 2.4, 2.9, 3.4], "600 K": [3.0, 3.0, 3.1, 3.0], "900 K": [2.9, 2.9, 2.9, 2.8]}, "highest_power_factor_over_relaxation_time_1e10_W_per_m_K2_s": {"300 K": 26, "600 K": 49, "900 K": 62}, "doping_at_that_power_factor_per_cm3": {"300 K": 6e+20, "600 K": 8e+20, "900 K": 1e+21}, "seebeck_coefficient_at_that_power_factor_microvolt_per_K": {"300 K": 127, "600 K": 170, "900 K": 184}, "gap_of_these_bands_eV": 1.45}, "structure": {"cell": {"a": 7.541, "b": 7.606, "c": 11.089}, "sites": [["Ag", "4e", 0, 0.25, 0.621], ["In", "4a", 0, 0, 0], ["Zr", "4c", 0.25, 0.25, 0.25], ["S", "8h", 0, 0.0195, 0.2469], ["S", "8i", 0.2334, 0.25, 0.0151]], "relaxed_in": "r²SCAN", "starting_structure": "a calculated one from the Alexandria database"}, "ground_state": {"method": "r²SCAN", "program": "dft", "energy_above_hull_meV_per_atom": 17, "magnetic_order": "none"}, "notes_on_the_results": {"notes": ["The bands are r²SCAN's, corrected by a fit to HSE06's own levels at 36 k-points. Near the edges the fit misses a point that is left out of it by about 5 meV, on average.", "The bands have a gap of 1.45 eV, against a gap of 0.90 eV in r²SCAN with spin–orbit coupling.", "Within 0.3 eV of their top, the valence bands have maxima at Γ (one valley), at a point near k = (0.31, 0, 0) (2 valleys, 0.06 eV lower), at Γ (one valley, 0.11 eV lower), at the zone-boundary point k = (0, 0, 1) (one valley, 0.12 eV lower) and further off at other points. Here k is in the reciprocal axes of the conventional cell. Valleys with a barrier of under 15 meV between them count as one.", "At 900 K and light doping, the undoped crystal's own electrons and holes shrink the second set's values, which then hang on the gap.", "The undoped values hang on the gap, and the coefficient above all on the assumption that electrons and holes have the same relaxation time. At 900 K they hold only for a perfect crystal, since a real one's defects can outnumber so few carriers. At 900 K the coefficient can be tens of μV/K off, since the sums count no state over 18 kT from the Fermi level. At 300 and 600 K the gap is too wide for the sums to give them.", "The highest power factor is sought among the dopings of 10¹⁷ to 10²¹ per cm³ that give the coefficient the carriers' own sign, and leave the Fermi level within 0.5 eV of the gap. At 900 K it is still rising at one of those limits."]}, "run_times": {"this_property": ["r²SCAN+SOC single point with band energies, 7 runs (14 atoms, 72 k-points): from 18 s (bands at 13 k-points) to 86 s (bands at 78 k-points) on 16 vCPUs (Intel Xeon), summing to 5.0 min.", "Gaussian-process model of a hybrid's correction to the bands, 3 runs: 2 s each on 4 vCPUs (AMD EPYC), summing to 6 s.", "HSE06+SOC single point with band energies, 2 runs (14 atoms, 16 k-points, light settings): 1.9 min (bands at 12 k-points) and 3.4 min (bands at 18 k-points) on 16 vCPUs (Intel Xeon).", "BoltzTraP2, band interpolation and Boltzmann transport (14 atoms, 12 bands, 281 irreducible k-points): 4 s on 4 vCPUs (AMD EPYC).", "BoltzTraP2, band interpolation and search for valleys (14 atoms, 12 bands, 281 irreducible k-points): 3 s on 4 vCPUs (AMD EPYC).", "Together these used 2.8 vCPU-hours."]}}